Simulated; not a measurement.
{"formula": "NiZr2Se6", "space_group": "C2/m", "property": "one free layer's structure and bands, and the energy to peel it off the crystal", "method": {"name": "r²SCAN+rVV10", "program": "dft", "known_error": "In our tests its exfoliation energies lay within the wide scatter of measurements for three crystals and 35% under the one measurement for a fourth, and of gapless layers only graphene has been compared, whose work function it put 0.3 eV too low."}, "notes": ["The layer's values leave out spin–orbit coupling.", "The shortest contact between the crystal's layers is Se–Se.", "The layer was relaxed with about 14 Å of vacuum between its images, keeping its symmetry, and wasn't tested for distortions or unstable vibrations. Its cell is converged to about 0.3% by its stress, with any steps made between relaxations in fixed cells.", "The space group and the ground state are the bulk crystal's, as are the sizes of the errors in the later notes, though their warnings about the method hold for the layer too."], "values": {"exfoliation_energy_meV_per_Å2": 19.1, "exfoliation_energy_meV_per_atom": 68, "layer_band_gap_eV": 0.0, "layer_states_at_fermi_level_per_eV_per_atom": 0.41, "layer_work_function_eV": 5.74, "layer_magnetic_order": "none", "layer_thickness_between_outermost_nuclei_Å": 3.88, "layer_strain_when_freed_percent": {"least": -0.5, "greatest": 0.0}, "layer_spacing_in_the_crystal_Å": 6.57, "shortest_contact_between_layers_Å": 3.58}, "structure": {"free_layer": {"layer_group_in_its_standard_setting": "p-1", "cell": {"a": 3.614, "b": 8.951, "gamma": 101.4}, "columns": ["element", "x", "y", "height_Å"], "atoms": [["Ni", 0.0, 0.0, 0.0], ["Zr", 0.3529, 0.7009, -0.447], ["Zr", 0.6471, 0.2991, 0.447], ["Se", 0.9364, 0.8624, -1.942], ["Se", 0.7718, 0.5156, -1.617], ["Se", 0.0875, 0.2042, -1.456], ["Se", 0.9125, 0.7958, 1.456], ["Se", 0.2282, 0.4844, 1.617], ["Se", 0.0636, 0.1376, 1.942]], "relaxed_in": "r²SCAN+rVV10"}, "bulk_crystal": {"cell": {"a": 13.263, "b": 3.625, "c": 10.289, "beta": 122.1}, "sites": [["Ni", "2a", 0, 0, 0], ["Zr", "4i", 0.3224, 0, 0.7071], ["Se", "4i", -0.0007, 0, 0.2245], ["Se", "4i", 0.2021, 0, 0.1119], ["Se", "4i", 0.3503, 0, 0.457]], "relaxed_in": "r²SCAN+rVV10", "starting_structure": "a calculated one from the Alexandria database"}}, "ground_state": {"method": "r²SCAN+rVV10", "program": "dft", "energy_above_hull_meV_per_atom": 144, "magnetic_order": "none"}, "run_times": {"this_property": ["r²SCAN+rVV10 single point, 13 runs (9 atoms): from 9 s (105 k-points, cell with vacuum) to 54 s (105 k-points, spin-polarised, cell with vacuum) on 16 vCPUs, summing to 7.6 min.", "r²SCAN+rVV10 relaxation in a fixed cell, 5 runs (9 atoms, 105 k-points, cell with vacuum): from 28 s (5 steps) to 40 s (7 steps) on 16 vCPUs, summing to 2.9 min.", "r²SCAN+rVV10 single point with band energies (9 atoms, 105 k-points, bands at 206 k-points, cell with vacuum): 17 s on 16 vCPUs (AMD EPYC).", "Together these used 2.9 vCPU-hours."]}}